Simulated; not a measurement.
{"formula": "LaTiO3", "space_group": "Pnma", "property": "Raman spectrum", "method": {"name": "harmonic modes at Γ, from force constants by displacements in r²SCAN+U", "program": "The DFT code, with our own scripts for the modes and their symmetries", "known_error": "In our tests on 11 magnets with a gap, ten of them with a U, half of 62 measured Raman lines were met within 1.2%, and nine in ten within 3.8%."}, "notes": ["Scattering by magnons is left out.", "The remaining notes are on the crystal's structure and ground state.", "r²SCAN+U can choose the wrong magnetic order, or give one to a crystal that really has none.", "A U can give moments to a compound with one d electron that really has none, as it does the metal SrVO₃, and VO₂, whose ions really pair."], "caution": "The crystal's structure or ground state is in some doubt; see the notes after the results.", "structure": {"cell": {"a": 5.637, "b": 7.963, "c": 5.621}, "sites": [["La", "4c", 0.0517, 0.25, 0.4922], ["Ti", "4a", 0, 0, 0], ["O", "4c", 0.4907, 0.25, 0.585], ["O", "8d", 0.1999, 0.5424, 0.7093]], "relaxed_in": "r²SCAN+U (U = 1.4 eV on Ti)", "starting_structure": "a measured one from the Crystallography Open Database"}, "values": {"lines_allowed_by_symmetry": 24, "strongest_line_cm-1": null, "strongest_line_percent_of_area": null, "strongest_line_efficiency_1e-9_per_cm_per_sr": null, "total_efficiency_1e-9_per_cm_per_sr": null, "lines": [{"frequency_cm-1": 95, "symmetry": "Ag", "kinetic_energy_and_motion": "La 97%"}, {"frequency_cm-1": 103, "symmetry": "B2g", "kinetic_energy_and_motion": "La 98%"}, {"frequency_cm-1": 129, "symmetry": "B3g", "kinetic_energy_and_motion": "La 97%"}, {"frequency_cm-1": 131, "symmetry": "Ag", "kinetic_energy_and_motion": "La 83%, O 17%"}, {"frequency_cm-1": 140, "symmetry": "B1g", "kinetic_energy_and_motion": "La 90%"}, {"frequency_cm-1": 142, "symmetry": "B2g", "kinetic_energy_and_motion": "La 100%"}, {"frequency_cm-1": 185, "symmetry": "B1g", "kinetic_energy_and_motion": "O 95%"}, {"frequency_cm-1": 194, "symmetry": "Ag", "kinetic_energy_and_motion": "O 82%, La 18%"}, {"frequency_cm-1": 195, "symmetry": "B2g", "kinetic_energy_and_motion": "O 100%"}, {"frequency_cm-1": 252, "symmetry": "Ag", "kinetic_energy_and_motion": "O 100%"}, {"frequency_cm-1": 287, "symmetry": "B1g", "kinetic_energy_and_motion": "O 100%"}, {"frequency_cm-1": 289, "symmetry": "B3g", "kinetic_energy_and_motion": "O 99%; stretches Ti–O"}, {"frequency_cm-1": 294, "symmetry": "B3g", "kinetic_energy_and_motion": "O 98%"}, {"frequency_cm-1": 296, "symmetry": "B2g", "kinetic_energy_and_motion": "O 99%"}, {"frequency_cm-1": 308, "symmetry": "Ag", "kinetic_energy_and_motion": "O 99%"}, {"frequency_cm-1": 400, "symmetry": "B3g", "kinetic_energy_and_motion": "O 100%"}, {"frequency_cm-1": 411, "symmetry": "B2g", "kinetic_energy_and_motion": "O 99%"}, {"frequency_cm-1": 412, "symmetry": "Ag", "kinetic_energy_and_motion": "O 100%"}, {"frequency_cm-1": 464, "symmetry": "B1g", "kinetic_energy_and_motion": "O 97%; stretches Ti–O"}, {"frequency_cm-1": 465, "symmetry": "B2g", "kinetic_energy_and_motion": "O 100%"}, {"frequency_cm-1": 472, "symmetry": "Ag", "kinetic_energy_and_motion": "O 100%; stretches Ti–O"}, {"frequency_cm-1": 618, "symmetry": "B1g", "kinetic_energy_and_motion": "O 98%; stretches Ti–O"}, {"frequency_cm-1": 625, "symmetry": "B2g", "kinetic_energy_and_motion": "O 100%; stretches Ti–O"}, {"frequency_cm-1": 655, "symmetry": "B3g", "kinetic_energy_and_motion": "O 100%; stretches Ti–O"}], "optical_modes_by_where_symmetry_allows_them": {"Raman": "7Ag + 5B1g + 7B2g + 5B3g", "infrared": "9B1u + 7B2u + 9B3u", "neither Raman nor infrared": "8Au"}}, "measured": ["The measured highest Raman-active phonon that isn't an LO mode is 655 cm⁻¹, at room temperature, by Raman scattering, on an arc-melted bulk sample (Iliev et al., arXiv:physics/0310097, 2003).", "A measured frequency includes anharmonicity, which a harmonic one leaves out, and a mode that the measurement doesn't see can lie higher."], "ground_state": {"method": "r²SCAN+U", "program": "dft", "energy_above_hull_meV_per_atom": 0, "magnetic_order": "antiferromagnetic"}, "notes_on_the_results": {"notes": ["The lines' areas aren't calculated. The DFT code gives a magnet's only in a GGA, and in PBEsol without a U this one has no gap, or almost none.", "A separate calculation of its harmonic spectrum, by frozen waves, found no imaginary mode at its own wavevectors.", "The remaining notes are on the crystal's structure and ground state.", "The lowest calculated mixture of competing phases rests on the fitted energy of Ti, with which that metal's compounds are usually off by 0.1 eV for each of its atoms, and seldom by over 0.3. Alloys and other metal-rich compounds of Ti are left out in r²SCAN+U, and one of them might lower the mixture."]}, "run_times": {"this_property": ["r²SCAN+U finite-difference Γ-point phonons with their ground state (20 atoms, 96 k-points, spin-polarised): 24 min on 16 vCPUs (AMD EPYC).", "PBEsol single point (20 atoms, 36 k-points, spin-polarised): 17 s on 4 vCPUs (AMD EPYC).", "Together these used 6.4 vCPU-hours."]}}